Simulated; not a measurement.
{"formula": "RbV2PS10", "space_group": "Pc", "property": "electric field gradients and quadrupole couplings", "method": {"name": "r²SCAN+rVV10", "program": "dft", "known_error": "In our tests on 74 crystals, none a known magnet or with a U, 83 quadrupole couplings lay typically 10% from the measured ones, but small ones can be far off, and in four salts with nearly degenerate d orbitals Fe's Mössbauer splittings were mostly 1.6 to 3 times too large."}, "notes": ["The gradients are for atoms at rest. Vzz is the tensor's principal value of largest size. A coupling is the size of eQVzz/h, for the isotope's tabulated quadrupole moment Q (Stone, IAEA, INDC(NDS)-0833, 2021). A site's number counts its element's sites in the structure's order.", "The gradients are those of the magnetic state, whose order, uneven filling of the orbitals or slight distortion can give a site a gradient or an asymmetry that the structure's symmetry forbids. Where it makes a site's atoms differ, the largest is given. An NQR line leaves out the hyperfine field of that order, which would split it.", "The remaining notes are on the crystal's structure and ground state.", "Without a U, the gap in r²SCAN+rVV10 of a compound with moments on an open d shell can be several times too narrow.", "r²SCAN+rVV10 can choose the wrong magnetic order, or give one to a crystal that really has none."], "caution": "Some of these results are doubtful; see the notes after them.", "structure": {"cell": {"a": 6.915, "b": 7.45, "c": 12.808, "beta": 107.76}, "sites": [["Rb", "2a", 0, -0.0079, 0], ["V", "2a", 0.4571, 0.4312, 0.7744], ["V", "2a", 0.4671, 0.436, 0.4965], ["P", "2a", 0.6157, 0.0947, 0.6636], ["S", "2a", 0.2153, 0.3718, 0.3254], ["S", "2a", 0.2153, 0.3702, 0.8689], ["S", "2a", 0.2097, 0.4364, 0.5944], ["S", "2a", 0.3982, 0.3485, 0.1258], ["S", "2a", 0.4141, 0.0997, 0.7513], ["S", "2a", 0.4747, 0.094, 0.4979], ["S", "2a", 0.7194, 0.3595, 0.6802], ["S", "2a", 0.7146, 0.3894, 0.3959], ["S", "2a", 0.7039, 0.3626, 0.9572], ["S", "2a", 0.8255, 0.0933, 0.213]], "relaxed_in": "r²SCAN+rVV10", "starting_structure": "a guess, made by putting other elements into another crystal's structure, and relaxing or resizing it with learned potentials"}, "values": {"sites": {"Rb": {"Vzz_1e21_V_per_m2": 3.84, "asymmetry": 0.44, "isotope": "87Rb", "quadrupole_coupling_size_MHz": 12.4, "highest_NQR_line_MHz": 6.39}, "V1": {"Vzz_1e21_V_per_m2": 2.86, "asymmetry": 0.66, "Vzz_axis": "at 74° to its shortest bond (to S)", "isotope": "51V", "quadrupole_coupling_size_MHz": 3.59, "highest_NQR_line_MHz": 0.735}, "V2": {"Vzz_1e21_V_per_m2": 2.8, "asymmetry": 0.32, "Vzz_axis": "at 63° to its shortest bond (to S)", "isotope": "51V", "quadrupole_coupling_size_MHz": 3.52, "highest_NQR_line_MHz": 0.747}, "P": {"Vzz_1e21_V_per_m2": 2.55, "asymmetry": 0.98}, "S1": {"Vzz_1e21_V_per_m2": 18.4, "asymmetry": 0.04, "isotope": "33S", "quadrupole_coupling_size_MHz": 30.9, "highest_NQR_line_MHz": 15.4}, "S2": {"Vzz_1e21_V_per_m2": 17.8, "asymmetry": 0.04, "isotope": "33S", "quadrupole_coupling_size_MHz": 29.9, "highest_NQR_line_MHz": 14.9}, "S3": {"Vzz_1e21_V_per_m2": 19.1, "asymmetry": 0.24, "isotope": "33S", "quadrupole_coupling_size_MHz": 32.0, "highest_NQR_line_MHz": 16.2}, "S4": {"Vzz_1e21_V_per_m2": 18.9, "asymmetry": 0.36, "isotope": "33S", "quadrupole_coupling_size_MHz": 31.7, "highest_NQR_line_MHz": 16.2}, "S5": {"Vzz_1e21_V_per_m2": -15.7, "asymmetry": 0.99, "isotope": "33S", "quadrupole_coupling_size_MHz": 26.3, "highest_NQR_line_MHz": 15.2}, "S6": {"Vzz_1e21_V_per_m2": 15.0, "asymmetry": 0.95, "isotope": "33S", "quadrupole_coupling_size_MHz": 25.2, "highest_NQR_line_MHz": 14.4}, "S7": {"Vzz_1e21_V_per_m2": 12.2, "asymmetry": 0.08, "isotope": "33S", "quadrupole_coupling_size_MHz": 20.5, "highest_NQR_line_MHz": 10.3}, "S8": {"Vzz_1e21_V_per_m2": 19.2, "asymmetry": 0.07, "isotope": "33S", "quadrupole_coupling_size_MHz": 32.2, "highest_NQR_line_MHz": 16.1}, "S9": {"Vzz_1e21_V_per_m2": 18.7, "asymmetry": 0.15, "isotope": "33S", "quadrupole_coupling_size_MHz": 31.4, "highest_NQR_line_MHz": 15.7}, "S10": {"Vzz_1e21_V_per_m2": 16.7, "asymmetry": 0.3, "isotope": "33S", "quadrupole_coupling_size_MHz": 28.0, "highest_NQR_line_MHz": 14.2}}}, "ground_state": {"method": "r²SCAN+rVV10", "program": "dft", "energy_above_hull_meV_per_atom": 0, "magnetic_order": "antiferromagnetic"}, "notes_on_the_results": {"notes": ["By Löwdin's projections, V1's d orbitals hold 3.80 electrons, and dxy + dx²−y² − (dxz + dyz)/2 − dz² is +0.16, with z along the axis of Vzz; V2's d orbitals hold 3.80 electrons, and dxy + dx²−y² − (dxz + dyz)/2 − dz² is +0.17, with z along the axis of Vzz. These counts move charge from anions to cations, so they compare only between sites with like neighbours, and to about 0.03 electron. A positive imbalance makes Vzz more positive, but uneven p orbitals, which aren't counted, often outweigh it.", "Where the asymmetry is near 1, Vzz's sign and axis say little.", "The remaining notes are on the crystal's structure and ground state.", "The crystal's relaxation moved far from the starting structure."]}, "run_times": {"this_property": ["r²SCAN+rVV10 single point with electric field gradients (56 atoms, 32 k-points, spin-polarised): 3.4 min on 16 vCPUs (Intel Xeon).", "r²SCAN+rVV10 single point (56 atoms, 32 k-points, spin-polarised): 5.0 min on 16 vCPUs (Intel Xeon).", "Together these used 2.2 vCPU-hours."]}}